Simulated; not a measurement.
{"formula": "Hf2FeCoIr2Ga2", "space_group": "P-4m2", "property": "magnetic ground state among collinear orders", "method": {"name": "r²SCAN", "program": "dft", "known_error": "On metals of V to Ni other than oxides and halides in our tests, it told rightly whether a magnet has a net moment or is an antiferromagnet in 82 of 96, made strong magnets' net moments 14% too large on average, and gave moments to 13 of 22 that have no magnetic order. Its competing phases and elements may have used any of our builds. Put on one zero, their energies agreed within 0.13 meV per atom in nine of ten, but about one magnetic run in fifty ended in another state."}, "notes": ["The moments are spins alone, and a site's is that within a sphere whose radius is about 0.4 of its atom's shortest bond.", "A label such as Ir1 counts that element's sites, in the structure's order.", "The values with spin–orbit coupling rest on a further run, with no atom moved and the spins started along c. All the others leave it out.", "r²SCAN puts the magnetic metals Cr, Fe and Co too low in energy beside many of their compounds, so one that has been made can seem unstable, most of all where that element is among its competing phases.", "Plain r²SCAN's moments in the antiferromagnetic metals that we tested were about right where the measured ones are large, but 1 to 2 μB too high where those are about 2 μB or less. Plain r²SCAN also gives moments, small or large, to many metals that have no magnetic order."], "caution": "Some of these results are doubtful; see the notes after them.", "values": {"magnetic_order": "antiferromagnetic", "kind_of_order_is_decided_in_this_method": true, "net_moment_μB_per_formula_unit": 0.0, "site_moments_μB": {"Fe": [1.73, -1.73], "Co": [1.43, -1.43], "Ir1": [0.11, -0.11]}, "with_spin_orbit": {"sizes_of_spin_moments_μB": {"Fe": 1.74, "Co": 1.43}}, "without_it_on_the_same_k_points": {"sizes_of_spin_moments_μB": {"Fe": 1.72, "Co": 1.43}}, "list_of_orders": [{"order": "the ground state's order (spins opposed in half of the Co–Fe pairs at 4.37 Å, all of the Fe–Fe pairs at 4.38 Å, all of the Co–Co pairs at 4.38 Å, all of the Fe–Fe pairs at 6.16 Å, none of the Co–Co pairs at 6.16 Å and none of the Fe–Fe pairs at 6.19 Å)", "energy_meV_per_magnetic_atom": -9.6}, {"order": "Co opposed to Fe (spins opposed in all of the Co–Fe pairs at 4.37 Å, none of the Fe–Fe pairs at 4.38 Å, none of the Co–Co pairs at 4.38 Å, none of the Fe–Fe pairs at 6.16 Å, none of the Co–Co pairs at 6.16 Å and none of the Fe–Fe pairs at 6.19 Å) (1.3 μB on Fe)", "energy_meV_per_magnetic_atom": 0}, {"order": "Co opposed to Fe (spins opposed in all of the Co–Fe pairs at 4.37 Å, none of the Fe–Fe pairs at 4.38 Å, none of the Co–Co pairs at 4.38 Å, none of the Fe–Fe pairs at 6.16 Å, none of the Co–Co pairs at 6.16 Å and none of the Fe–Fe pairs at 6.19 Å) (2.1 μB on Fe)", "energy_meV_per_magnetic_atom": 1.7}]}, "structure": {"cell": {"a": 4.391, "c": 6.151}, "sites": [["Hf", "2g", 0, 0.5, 0.2495], ["Fe", "1a", 0, 0, 0], ["Co", "1c", 0.5, 0.5, 0.5], ["Ir", "1b", 0.5, 0.5, 0], ["Ir", "1d", 0, 0, 0.5], ["Ga", "2g", 0, 0.5, 0.7513]], "relaxed_in": "r²SCAN", "starting_structure": "a calculated one from the Open Quantum Materials Database"}, "ground_state": {"method": "r²SCAN", "program": "dft", "energy_above_hull_meV_per_atom": 128}, "notes_on_the_results": {"notes": ["By their coarse meshes of k-points, the list's energies can be several meV off.", "Spins are opposed in half of the Co–Fe pairs at 4.37 Å and in all of the Co–Co pairs at 4.39 Å.", "This is the lowest state found from 16 collinear starts. The list's distances and energies, per Fe or Co atom, are from rougher runs with fewer k-points, on the structure relaxed from parallel spins. With the two compared states relaxed and with the full k-points, this state lies 9.7 meV per Fe or Co atom below the state that parallel spins led to. Some spins of a parallel start turned over by themselves, so there is no relaxed parallel state to compare with. The list leaves out further states, from +5.7 up."]}}